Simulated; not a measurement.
{"formula": "Y8CuTe4Se3", "space_group": "R-3m", "property": "electric field gradients and quadrupole couplings", "method": {"name": "r²SCAN+rVV10", "program": "dft", "known_error": "In our tests on 74 crystals, 83 quadrupole couplings of various elements lay typically 10% from the measured ones, and within 25% four times in five, though small ones can be far off."}, "notes": ["Spin–orbit coupling is left out, which can move the gradients at and beside Te. In our tests it moved some heavy elements' by next to nothing, and Bi's in Bi₂Se₃ by over half."], "caution": "Some of these results are doubtful; see the notes after them.", "values": {"sites": null}, "structure": {"cell": {"a": 8.351, "c": 21.004}, "sites": [["Y", "6c", 0, 0, 0.2591], ["Y", "18h", 0.1581, 0.8419, 0.0723], ["Cu", "3a", 0, 0, 0], ["Te", "3b", 0, 0, 0.5], ["Te", "9d", 0.5, 0, 0.5], ["Se", "9e", 0.5, 0, 0]], "relaxed_in": "r²SCAN+rVV10", "starting_structure": "a calculated one from the Alexandria database"}, "ground_state": {"method": "r²SCAN+rVV10", "program": "dft", "energy_above_hull_meV_per_atom": 15, "magnetic_order": "none"}, "notes_on_the_results": {"notes": ["The gradients are for atoms at rest. Vzz is the tensor's principal value of largest size, in 10²¹ V/m², and η its asymmetry. C_Q is the size of eQVzz/h, for ⁶³Cu, which has spin 3/2 and Q = −220 mb (Stone, IAEA, INDC(NDS)-0833, 2021). A site's number counts its element's sites in the structure's order. None is given as a value, since a gradient at Cu didn't settle.", "The gradient at Cu didn't settle, since its Vzz of about −0.38 changes by 0.16 on a coarser mesh of k-points.", "Vzz at other sites: Y1 +0.20, Y2 −3.74, Te1 +5.92, Te2 +5.89, Se +2.49.", "At another element's site that isn't called unsure, a coarser mesh of k-points may change the gradient by up to a quarter, or by 0.04 × 10²¹ V/m² where it is small."]}, "run_times": {"this_property": ["r²SCAN+rVV10 single point with electric field gradients, 2 runs (16 atoms): 19 s (6×6×6 k-mesh) and 28 s (448 k-points) on 16 vCPUs (Intel Xeon)."]}}